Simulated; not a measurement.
{"formula": "ScHf2Ir3", "space_group": "P4/mmm", "property": "Mössbauer parameters", "of": {"nucleus": "193Ir"}, "method": {"name": "r²SCAN", "program": "dft", "known_error": "These runs use's own PAW data, which differ from the ground state's."}, "notes": ["Spin–orbit coupling is left out, which can move the gradients at and beside Hf and Ir. In our tests it moved some heavy elements' by next to nothing, and Bi's in Bi₂Se₃ by over half."], "structure": {"cell": {"a": 3.109, "c": 10.623}, "sites": [["Sc", "1a", 0, 0, 0], ["Hf", "2g", 0, 0, 0.3296], ["Ir", "1d", 0.5, 0.5, 0.5], ["Ir", "2h", 0.5, 0.5, 0.1676]], "relaxed_in": "r²SCAN", "starting_structure": "a calculated one from the Alexandria database"}, "values": {"sites": {"Ir1": {"isomer_shift_mm_per_s": 1.0, "quadrupole_splitting_mm_per_s": -0.87, "Vzz_1e21_V_per_m2": -5.64, "asymmetry": 0, "Vzz_axis": "along c"}, "Ir2": {"isomer_shift_mm_per_s": 1.2, "quadrupole_splitting_mm_per_s": 1.18, "Vzz_1e21_V_per_m2": 7.67, "asymmetry": 0, "Vzz_axis": "along c"}}, "mean_isomer_shift_mm_per_s": 1.14}, "ground_state": {"method": "r²SCAN", "program": "dft", "energy_above_hull_meV_per_atom": 54, "magnetic_order": "none"}, "notes_on_the_results": {"notes": ["The parameters are for atoms at rest. Velocities are for the γ ray of 73 keV. The splitting has the sign of eQVzz, for the ground level's tabulated quadrupole moment Q of +751 mb (Stone, IAEA, INDC(NDS)-0833, 2021). A site's number counts its element's sites in the structure's order.", "By Löwdin's projections in the DFT code, Ir1's d orbitals hold 7.99 electrons, and dxy + dx²−y² − (dxz + dyz)/2 − dz² is −0.12, with z along the axis of Vzz; Ir2's d orbitals hold 8.05 electrons, and dxy + dx²−y² − (dxz + dyz)/2 − dz² is −0.11, with z along the axis of Vzz. These counts move charge from anions to cations, so they compare only between sites with like neighbours, and to about 0.03 electron. A positive imbalance makes Vzz more positive, but uneven p orbitals, which aren't counted, often outweigh it.", "The isomer shift is against Ir metal, from the density at the nucleus by a straight line that is fitted to the measured shifts of 7 sites. So few sites make the known error itself unsure, and five of them are complex ions, which we calculated in salts of our own choice."]}, "run_times": {"this_property": ["r²SCAN single point with electric field gradients (6 atoms, 3,920 k-points): 2.1 min on 4 vCPUs (Intel Xeon).", "r²SCAN single point with electric field gradients on a coarser k-mesh as a check (6 atoms, 1,800 k-points): 26 s on 4 vCPUs (Intel Xeon).", "r²SCAN single point (6 atoms, 864 k-points): 27 s on 4 vCPUs (Intel Xeon).", "Together these used 12 vCPU-minutes."]}}